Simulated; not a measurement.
{"formula": "BaRhRuO6", "space_group": "P312", "property": "Mössbauer parameters", "of": {"nucleus": "99Ru"}, "method": {"name": "r²SCAN", "program": "dft", "known_error": "In our tests its isomer shifts missed 11 measured ones by 0.06 mm/s on average, of a range of 1.9."}, "notes": ["The parameters are for atoms at rest. Velocities are for the γ ray of 89.4 keV. The coupling is eQVzz, for the excited level's tabulated quadrupole moment Q of +231 mb (Stone, IAEA, INDC(NDS)-0833, 2021).", "The hyperfine field rests on the calculated magnetic order, leaves out its orbital and dipolar parts, which can be as large, and isn't given as a value. In our tests on two oxides, with parallel spins, it was 0.9 and 2.9 times the measured one.", "The isomer shift is against Ru metal, from the density at the nucleus by a straight line that is fitted to the measured shifts of 11 sites. Four of those are complex ions, which we calculated in salts of our own choice. We haven't compared this nucleus's calculated couplings with measured ones.", "The gradients are those of the magnetic state, whose order, uneven filling of the orbitals or slight distortion can give a site a gradient or an asymmetry that the structure's symmetry forbids.", "The gradient at Ru depends on how its open d shell is filled, which spin–orbit coupling, left out here, can change. In our tests on four salts of Fe with nearly degenerate d orbitals, the splittings were mostly 1.6 to 3 times too large.", "The remaining notes are on the crystal's structure and ground state.", "The ground state leaves out spin–orbit coupling, which is strong on Rh and Ru, and can change or remove the moments, and with them the order and any gap.", "r²SCAN can choose the wrong magnetic order, or give one to a crystal that really has none."], "caution": "The crystal's structure or ground state is in some doubt; see the notes after the results.", "structure": {"cell": {"a": 5.246, "c": 5.595}, "sites": [["Ba", "1a", 0, 0, 0], ["Rh", "1d", "1/3", "2/3", 0.5], ["Ru", "1f", "2/3", "1/3", 0.5], ["O", "6l", 0.3936, 0.0052, 0.3091]], "relaxed_in": "r²SCAN", "starting_structure": "a calculated one from the Alexandria database"}, "values": {"sites": {"Ru": {"isomer_shift_mm_per_s": 0.2, "quadrupole_coupling_mm_per_s": 0.07, "Vzz_1e21_V_per_m2": 0.86, "asymmetry": 0, "Vzz_axis": "along c", "contact_hyperfine_field_T": null}}}, "ground_state": {"method": "r²SCAN", "program": "dft", "energy_above_hull_meV_per_atom": 21, "magnetic_order": "antiferromagnetic"}, "notes_on_the_results": {"notes": ["At Ru the calculation gives a contact hyperfine field of size 34.2 T.", "By Löwdin's projections, Ru's d orbitals hold 5.95 electrons, and dxy + dx²−y² − (dxz + dyz)/2 − dz² is +0.02, with z along the axis of Vzz. These counts move charge from anions to cations, so they compare only between sites with like neighbours, and to about 0.03 electron. A positive imbalance makes Vzz more positive, but uneven p orbitals, which aren't counted, often outweigh it.", "The remaining notes are on the crystal's structure and ground state.", "Without a U, the gap in r²SCAN of a compound with moments on an open d shell can be several times too narrow."]}, "run_times": {"this_property": ["r²SCAN single point with electric field gradients (18 atoms, 500 k-points, spin-polarised): 56 s on 16 vCPUs (AMD EPYC).", "r²SCAN single point (18 atoms, 500 k-points, spin-polarised): 75 s on 16 vCPUs (AMD EPYC).", "Together these used 35 vCPU-minutes."]}}